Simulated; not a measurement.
{"formula": "NaCd2PuO6", "space_group": "R3", "property": "electric field gradients and quadrupole couplings", "method": {"name": "r²SCAN+U (U = 1 eV on Pu)", "program": "dft", "known_error": "In our tests on 74 crystals, none a known magnet or with a U, 83 quadrupole couplings lay typically 10% from the measured ones, but small ones can be far off, and in four salts with nearly degenerate d orbitals Fe's Mössbauer splittings were mostly 1.6 to 3 times too large."}, "notes": ["The gradients are for atoms at rest. Vzz is the tensor's principal value of largest size. A coupling is the size of eQVzz/h, for the isotope's tabulated quadrupole moment Q (Stone, IAEA, INDC(NDS)-0833, 2021). A site's number counts its element's sites in the structure's order.", "Spin–orbit coupling is left out, which can move the gradients at and beside Pu. In our tests it moved some heavy elements' by next to nothing, and Bi's in Bi₂Se₃ by over half.", "The gradients are those of the magnetic state, whose order, uneven filling of the orbitals or slight distortion can give a site a gradient or an asymmetry that the structure's symmetry forbids. Where it makes a site's atoms differ, the largest is given. An NQR line leaves out the hyperfine field of that order, which would split it.", "The remaining notes are on the crystal's structure and ground state.", "With spin–orbit coupling a gap in r²SCAN+U is usually too narrow, so it needn't be nearer the real one than the gap without.", "r²SCAN+U can choose the wrong magnetic order, or give one to a crystal that really has none."], "caution": "Some of these results are doubtful; see the notes after them.", "values": {"sites": {"Na": {"Vzz_1e21_V_per_m2": 0.29, "asymmetry": 0.0, "Vzz_axis": "along c", "isotope": "23Na", "quadrupole_coupling_size_MHz": 0.726, "highest_NQR_line_MHz": 0.363}, "Cd1": {"Vzz_1e21_V_per_m2": 8.26, "asymmetry": 0.0}, "Cd2": {"Vzz_1e21_V_per_m2": 5.55, "asymmetry": 0.0}, "Pu": {"Vzz_1e21_V_per_m2": null}, "O1": {"Vzz_1e21_V_per_m2": -3.9, "asymmetry": 0.98, "isotope": "17O", "quadrupole_coupling_size_MHz": 2.42, "highest_NQR_line_MHz": 0.641}, "O2": {"Vzz_1e21_V_per_m2": 4.78, "asymmetry": 0.76, "isotope": "17O", "quadrupole_coupling_size_MHz": 2.96, "highest_NQR_line_MHz": 0.815}}}, "structure": {"cell": {"a": 5.643, "c": 14.971}, "sites": [["Na", "3a", 0, 0, 0], ["Cd", "3a", 0, 0, 0.2112], ["Cd", "3a", 0, 0, 0.7223], ["Pu", "3a", 0, 0, 0.5112], ["O", "9b", 0.012, 0.7269, 0.5937], ["O", "9b", 0.0463, 0.3516, 0.1053]], "relaxed_in": "r²SCAN+U (U = 1 eV on Pu)", "starting_structure": "a calculated one from the Alexandria database"}, "ground_state": {"method": "r²SCAN+U", "program": "dft", "energy_above_hull_meV_per_atom": 86, "magnetic_order": "ferromagnetic", "kind_of_order_is_decided_in_this_method": false}, "notes_on_the_results": {"notes": ["In 10²¹ V/m², Vzz comes out as −3.96 (asymmetry 0.00) at Pu. That isn't given as a value, since the f shell may be partly filled, and this calculation can't be relied on for which of its orbitals are filled.", "Where the asymmetry is near 1, Vzz's sign and axis say little.", "The remaining notes are on the crystal's structure and ground state.", "The ground state's moments on plutonium are the spins alone, without the orbital moments that spin–orbit coupling brings. The real moments on plutonium, and their order, may be quite different, or they may vanish.", "The magnetic order is undecided, since the lowest states are too close to rank with confidence.", "The electrons with a U may settle in several states, and this is the lowest that a search found in this cell."]}, "run_times": {"this_property": ["r²SCAN+U single point with electric field gradients (10 atoms, 392 k-points, spin-polarised): 36 s on 16 vCPUs (Intel Xeon)."]}}